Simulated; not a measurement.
{"formula": "SrS2", "space_group": "I4/mcm", "property": "point defect", "of": {"defect": "P on S's site"}, "method": {"name": "r²SCAN supercell at one k-point, searched from several starting structures in PBEsol, corrected for its size, and set against HSE06's band edges", "program": "VASP 6.6.1, with our DFT code for the band edges and the permittivity, and pydefect 0.10.1 for the correction", "known_error": "Twenty-four acceptors' levels were 0.26 eV from measured ones on average, and mostly too deep, and localised holes were up to 0.8 eV too deep; formation energies were 0.5 eV off for Schottky and Frenkel pairs, nearly all in halides, and a like calculation of neutral oxygen vacancies was 0.8 eV off."}, "notes": ["Charges from +1 to −1 were calculated, in a supercell of 48 atoms whose images lie 11.6 Å apart. There, at one mean-value k-point, away from Γ, VASP relaxed eleven defect structures with PBEsol, and then, with r²SCAN, the best at each charge that the defect held. A relaxation stops, often at its first step in the second functional, once it is predicted to gain under 4 meV more in the first or 8 meV in the second, and that gain is counted. One that runs out of steps may have up to 50 meV left. The size correction (after Kumagai and Oba) uses a static permittivity of 9.2 to 9.5 by axis.", "Only the nearest neighbours are listed, so longer bonds may be left out.", "The remaining notes are on the crystal's structure and ground state.", "The measured crystal that matches it was made under high pressure, and may be only metastable at normal pressure.", "The gap in r²SCAN is typically 20 to 30% too narrow, by our tests."], "caution": "Some of these results are doubtful; see the notes after them.", "values": {"host_band_gap_eV": 2.35, "stable_charges": [0, -1], "further_charges_may_be_stable": true, "transition_levels": [{"charges": "0/-1", "above_valence_band_eV": 0.76, "below_conduction_band_eV": 1.59, "kind": "hole localised at the defect"}], "formation_energy_with_fermi_level_at_valence_band_top_eV": {"+1": 3.61, "0": 3.46, "-1": 4.22}, "formation_energy_with_fermi_level_in_mid_gap_eV": 3.05, "growth_for_these_energies": {"favours_the_defect": "most", "chemical_potentials_from_elements_at_0_K_eV": {"P": -1.89, "S": 0.0}, "in_equilibrium_with": ["the phases into which the crystal would decompose, in its place", "elemental S", "solid SrS from the Materials Project", "solid Sr₃P₂S₈ (structure by analogy)"]}, "unpaired_electrons": {"0": 1, "-1": 0}, "capture_of_a_carrier": {"charge_before": 0, "captures": "electron", "zero_phonon_line_eV": 1.59, "relaxation_energy_eV": 0.52, "mean_phonon_energy_meV": 38, "huang_rhys_factor": 13.8, "classical_barrier_to_nonradiative_capture_eV": 0.55, "emission_peak_if_radiative_eV": 1.07, "emission_width_at_300_K_eV": 0.42}}, "structure": {"cell": {"a": 6.128, "c": 7.683}, "sites": [["Sr", "4a", 0, 0, 0.25], ["S", "8h", 0.1218, 0.6218, 0]], "relaxed_in": "r²SCAN", "starting_structure": "a measured one from the Crystallography Open Database"}, "ground_state": {"method": "r²SCAN", "program": "our DFT code", "energy_above_hull_meV_per_atom": 22, "magnetic_order": "none"}, "notes_on_the_results": {"notes": ["Aligned by the mean electrostatic potential, HSE06's valence-band top lies 0.40 eV below r²SCAN's, and its conduction-band bottom 0.27 eV above r²SCAN's, whose gap is 1.68 eV with the supercell's settings. Unless it is said below, a deep level stays put while those edges move, so its depth changes by that edge's shift.", "At the level (0/−1) the hole is localised on a single P (one with 2 S neighbours). Its energy is taken from the orbital that it empties, in the distorted cell with that orbital filled, since r²SCAN would spread it out, and moves with the valence-band top from r²SCAN to HSE06. It isn't known whether the defect can turn positive, since no starting structure put a second hole into the first one's distortion.", "At a charge of −1, it has 2 S at 2.14 to 2.22 Å, where S had 1 S at 2.11 Å, and lies 0.4 Å off the site, and one S atom has moved 0.9 Å towards the defect's site. At a charge of 0 the defect has the localised hole. 52% of its orbital is on one P, with 28% in all on two S nearby. The P's 2 bonds to S, of 2.14 to 2.22 Å, shorten by between 0.09 and 0.12 Å.", "These energies put the crystal 22 meV per atom above its competing phases of other formulas, which is within the functional's error, so it is taken as level with them, which narrows the chemical potentials' range or fixes them.", "At a charge of 0 the defect can capture an electron from the conduction-band bottom, which frees 1.59 eV. The atoms then move, by 2.7 amu^½ Å in mass-weighted distance, and give 0.52 eV to phonons, so the emission peaks at 1.07 eV. Of that relaxation, 0.20 eV is the correction for the cell's size, mostly for the ions' polarisation beyond it. The motion and its forces are only those within the cell. By the forces that set off that motion, the phonons' mean energy is 38 meV, and so the Huang–Rhys factor is 14. That makes the band 0.33 eV wide at half its height in the cold, and 0.42 eV at 300 K. The two states' parabolas cross 0.55 eV up, which is the classical barrier to capture without light. Any error in HSE06's gap passes into these energies. Stiff modes rule the phonons' mean energy, so the Huang–Rhys factor is a lower bound. The electron is taken from its band's edge, though by this method it first traps itself in this crystal, by 0.83 eV, which would lower the zero-phonon line by as much. In our tests in GaN, this method's emission peaks were 0.15 to 0.9 eV too low.", "The remaining notes are on the crystal's structure and ground state.", "Only estimates put some other structures of this formula higher, so one may still be lower. They rest partly on a stored DFT result in ABINIT's r²SCAN, shifted by a fit to the scale of our DFT code's r²SCAN, and partly on a structure that a learned potential relaxed, and DFT didn't."]}, "run_times": {"this_property": ["Our DFT code, r²SCAN single point (6 atoms, 75 k-points): 6 s on 4 vCPUs (Intel Xeon Platinum 8259CL).", "Our DFT code, HSE06 single point with band energies (6 atoms, 75 k-points, bands at 4 k-points): 20 s on 16 vCPUs (Intel Xeon).", "Our DFT code, r²SCAN single point with band energies (6 atoms, 5×5×5 k-mesh, bands at 4 k-points): 7 s on 4 vCPUs (Intel Xeon).", "Our DFT code, r²SCAN DFPT Γ-point phonons, permittivity and Born charges with their ground state (6 atoms, 5×5×5 k-mesh, further k-points of its own for the field's response): 10 s on 16 vCPUs (AMD EPYC).", "pydefect, finite-size charge corrections, 28 runs: 2 to 4 s each on 4 vCPUs (AMD EPYC), summing to 83 s.", "Its runs, timed or not, include those on the perfect crystal, and any on an element, but not those behind its hull of competing phases."]}}